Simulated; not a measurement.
{"formula": "CdTh(PO4)2", "space_group": "P-1", "property": "orbital make-up of the electronic states", "method": {"name": "r²SCAN, with Löwdin's projections of the states", "program": "our DFT code", "known_error": "In our tests on 61 crystals, our DFT code and VASP agreed within 0.05 eV on a centre and 1 point on a share nine times in ten, but another choice of orbitals often changes a share by 10 to 60% of itself, and typically moves a centre by 0.1 eV, or by 0.3 for an early metal's d and 0.7 for a metal's p."}, "notes": ["Our DFT code projects the states on free atoms' orbitals, made orthogonal by Löwdin's method, and our own script averages over energy, so counts and shares are approximate.", "A shell's centre is the mean energy of the middle 80% of its filled states, over all its element's atoms, and its marks are the means around their 10% and 90% points. Its count includes its share of the bonds, so a formally empty shell has one too.", "What a shell has below the lowest energy that is counted, as in the 2s bands of N, O and F, is left out, so its count can be short.", "In our tests against measurement (in arXiv:1505.05245 and arXiv:2007.11150), r²SCAN put the d states of Zn and Cd 1.6 to 3.2 eV too high.", "Energies are from the valence-band top, and states are counted down to −12 eV, or −17 for Cd 4d. A shell may have gaps between its marks, so its centre is a mean and needn't be a level. Weight in a distant band can pull a mark far out, and the centre too.", "The shares of the highest filled and the lowest empty state are means over any states that are degenerate with them. Those within 0.3 eV can differ, since a flatter band nearby can outweigh that state.", "In reality the 5f states of Th are much changed by spin–orbit coupling and by correlation, which are left out, so their figures are only a rough guide.", "The d shell of Th is wide enough to take in part of the neighbours' states, so its weight in the filled states can be too high.", "The f shell of Th is empty in the free atom, so its count is mixed in from other states, and its weight in the filled states depends much on the projection.", "r²SCAN puts the empty f levels of Th too low, so their share of the lowest empty states can be too high.", "These states are calculated without spin–orbit coupling, which would split Th 5f and Th 6d.", "The remaining notes are on the crystal's structure and ground state.", "The gap in r²SCAN is typically 20 to 30% too narrow, by our tests."], "caution": "Some of these results are doubtful; see the notes after them.", "values": {"filled_shells": {"Cd 4d": {"electrons_per_atom": 10.0, "centre_eV": -6.05, "lower_mark_eV": -6.7, "upper_mark_eV": -4.3}, "Th 6d": {"electrons_per_atom": 1.3, "centre_eV": -3.86, "lower_mark_eV": -6.7, "upper_mark_eV": -1.2}, "Th 5f": {"electrons_per_atom": 0.5, "centre_eV": -2.49, "lower_mark_eV": -5.6, "upper_mark_eV": -0.6}, "P 3p": {"electrons_per_atom": 1.0, "centre_eV": -4.97, "lower_mark_eV": -6.4, "upper_mark_eV": -2.9}, "O 2p": {"electrons_per_atom": 5.0, "centre_eV": -2.71, "lower_mark_eV": -6.1, "upper_mark_eV": -0.6}}, "shares_within_0.3_eV_of_the_valence_band_top_percent": {"O 2p": 96, "Cd 4d": 1, "Th 5f": 1, "the rest": 1}, "shares_within_0.3_eV_of_the_conduction_band_bottom_percent": {"Th 5f": 21, "O 2p": 6, "Th 6d": 2, "P 3p": 1, "the rest": 71}, "shares_of_the_highest_filled_state_percent": {"O 2p": 97, "Cd 4d": 1, "the rest": 1}, "shares_of_the_lowest_empty_state_percent": {"O 2p": 5, "Th 5f": 5, "Th 6d": 1, "P 3p": 1, "the rest": 89}}, "structure": {"cell": {"a": 6.392, "b": 6.603, "c": 6.961, "alpha": 88.61, "beta": 86.3, "gamma": 75.59}, "sites": [["Cd", "2i", 0.0934, 0.2147, 0.1594], ["Th", "2i", 0.3797, 0.2757, 0.6763], ["P", "2i", 0.1212, 0.697, 0.3398], ["P", "2i", 0.3884, 0.8075, 0.8308], ["O", "2i", 0.0145, 0.5984, 0.1856], ["O", "2i", 0.0638, 0.2319, 0.5047], ["O", "2i", 0.2152, 0.0092, 0.8828], ["O", "2i", 0.2283, 0.8705, 0.2654], ["O", "2i", 0.2745, 0.6332, 0.8032], ["O", "2i", 0.3183, 0.5363, 0.4161], ["O", "2i", 0.4328, 0.2596, 0.027], ["O", "2i", 0.4943, 0.8739, 0.64]], "relaxed_in": "r²SCAN", "starting_structure": "a guess, made by putting other elements into another crystal's structure, and relaxing or resizing it with learned potentials"}, "ground_state": {"method": "r²SCAN", "program": "our DFT code", "energy_above_hull_meV_per_atom": 0, "magnetic_order": "none"}, "notes_on_the_results": {"notes": ["The rest of the states lies in shells that aren't named, such as most elements' outer s, or in no orbital, as between the atoms. At the conduction-band bottom it is so large that the named shells are a poor description. Most metals' empty p shells aren't projected on, so their neighbours' counts and shares take in part of that weight."]}, "run_times": {"this_property": ["Our DFT code, r²SCAN single point with density of states (24 atoms, 4×4×4 k-mesh, 648-point k-mesh for the density of states): 2.0 min on 16 vCPUs (Intel Xeon)."]}}